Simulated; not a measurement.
{"formula": "La2MgAu3Sn4", "space_group": "P-4m2", "property": "relaxed structure and formation energy", "method": {"name": "r²SCAN", "program": "our DFT code", "known_error": "On alloys and other crystals with few anions or none in our tests, it missed measured formation enthalpies by 0.05 eV per atom and volumes by 1.5% on average. Its competing phases and elements may have used any of our builds. Put on one zero, their energies agreed within 0.13 meV per atom in nine of ten, but about one magnetic run in fifty ended in another state."}, "notes": ["A learned potential took the relaxation's first steps, and DFT finished it. No distortion of lower symmetry was looked for, except any that an order of spins or orbitals brings, so the crystal may be unstable against one.", "The values with spin–orbit coupling rest on a further run, with no atom moved. All the others leave it out. In our tests on six compounds, our DFT code and VASP differed by 0.01 eV per atom on average in the coupling's effect on the formation energy.", "The hull is built from a list of measured and predicted phases of these elements, in the same method. Most of those were relaxed by a learned potential and then loosely by DFT, which in a few left the potential's cell as it was.", "In our tests the cohesive energies of 22 transition metals missed by 0.4 eV per atom on average, and a compound carries its elements' errors in proportion.", "The states at the Fermi level are averaged over about 0.1 eV.", "A label such as Au1 counts that element's sites, in the structure's order.", "The formation energy is relative to double hcp La, hcp Mg, fcc Au and grey Sn.", "Our list of phases has no other structure of this formula, so none was compared.", "r²SCAN puts grey tin, the reference for Sn, about 0.1 eV per atom too far below white tin, the metal (against the real difference in Mehl et al., arXiv:2010.07168). So a metal's formation energy can be about 0.1 eV too high for each Sn atom, as our fit to measured intermetallics also finds, with a wide scatter. That changes its energy above the hull only where elemental Sn is a competing phase."], "structure": {"cell": {"a": 4.553, "c": 11.907}, "sites": [["La", "2g", 0, 0.5, 0.2495], ["Mg", "1a", 0, 0, 0], ["Au", "1b", 0.5, 0.5, 0], ["Au", "2g", 0, 0.5, 0.6381], ["Sn", "1c", 0.5, 0.5, 0.5], ["Sn", "1d", 0, 0, 0.5], ["Sn", "2g", 0, 0.5, 0.8606]], "relaxed_in": "r²SCAN", "before_relaxation": {"source": "a calculated one from the Alexandria database", "space_group": "P-4m2", "cell": {"a": 4.569, "c": 12.036}, "sites": [["La", "2g", 0, 0.5, 0.2492], ["Mg", "1a", 0, 0, 0], ["Au", "1b", 0.5, 0.5, 0], ["Au", "2g", 0, 0.5, 0.64], ["Sn", "1c", 0.5, 0.5, 0.5], ["Sn", "1d", 0, 0, 0.5], ["Sn", "2g", 0, 0.5, 0.8609]]}}, "values": {"formation_energy_eV_per_atom": -0.66, "energy_above_hull_meV_per_atom": 55, "cohesive_energy_eV_per_atom": 3.95, "band_gap_eV": 0.0, "states_at_fermi_level_per_eV_per_atom": 0.35, "unenhanced_sommerfeld_coefficient_mJ_per_K2_per_mol_of_atoms": 0.82, "density_g_per_cm3": 9.2, "volume_Å3_per_atom": 24.68, "magnetic_order": "none", "formation_energy_with_spin_orbit_eV_per_atom": -0.673, "band_gap_with_spin_orbit_eV": 0.0, "states_at_fermi_level_with_spin_orbit_per_eV_per_atom": 0.34, "dimensions_of_bonding": 3, "is_polar": false, "nearest_neighbours_Å": {"Au–Sn": 2.65, "Mg–Sn": 2.82, "La–Sn": 3.48}, "neighbours": {"La": "8 Sn (4 at 3.48 and 4 at 3.75 Å), 6 Au (4 at 3.49 and 2 at 3.74 Å) and 2 Mg at 3.74 Å", "Mg": "4 Sn at 2.82 Å, 4 Au at 3.22 Å and 4 La at 3.74 Å", "Au1": "4 Sn at 2.82 Å, 4 Mg at 3.22 Å and 4 La at 3.74 Å", "Au2": "5 Sn (1 at 2.65 and 4 at 2.81 Å) and 4 La at 3.49 Å", "Sn1 and Sn2": "4 Au at 2.81 Å, 4 Sn at 3.22 Å and 4 La at 3.75 Å [distorted cuboctahedron]", "Sn3": "3 Au (1 at 2.65 and 2 at 2.82 Å), 2 Mg at 2.82 Å and 4 La at 3.48 Å"}, "lowest_mixture_of_other_formulas": [{"formula": "LaAuSn", "space_group": "P6_3mc", "share_of_atoms": 0.6, "formation_energy_eV_per_atom": -0.956, "structure_is_from": "the Materials Project"}, {"formula": "MgAuSn", "space_group": "F-43m", "share_of_atoms": 0.3, "formation_energy_eV_per_atom": -0.473, "structure_is_from": "the Materials Project"}, {"formula": "Sn", "share_of_atoms": 0.1}], "energy_above_that_mixture_meV_per_atom": 55}, "notes_on_the_results": {"notes": ["No lower state came from starting with parallel spins."]}, "run_times": {"relaxation_and_ground_state": ["The learned potential PET-MAD, first guess at the structure, which DFT may not use (10 atoms): 14 s on 4 vCPUs (Intel Xeon).", "Our DFT code, r²SCAN single point, 5 runs (10 atoms): from 11 s (128 k-points, light settings) to 29 s (384 k-points) on 4 vCPUs (AMD EPYC), summing to 1.8 min.", "Our DFT code, r²SCAN relaxation (10 atoms, 144 k-points, 5 steps): 32 s on 4 vCPUs (AMD EPYC).", "Our DFT code, r²SCAN single point with band energies (10 atoms, 196 k-points, bands at 93 k-points): 13 s on 16 vCPUs (AMD EPYC).", "Our DFT code, r²SCAN single point with density of states (10 atoms, 147 k-points, 1,176-point k-mesh for the density of states): 18 s on 16 vCPUs (AMD EPYC).", "Our DFT code, r²SCAN+SOC single point with density of states (10 atoms, 147 k-points, 1,176-point k-mesh for the density of states): 56 s on 16 vCPUs (AMD EPYC).", "Together these used 33 vCPU-minutes."]}}